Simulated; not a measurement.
{"step": "Mo(CH2CHCH2)4* → Mo(CH2CHCH2)3(CH2CHCH)* + H*", "covered_by": "O*, 20 in the cell, or 11.4 a nm²", "face": "Mo(110)", "about": "Part of a network of reactions for the thermal atomic layer deposition of Mo on itself. The slab was cut from the crystal at rev-vdW-DF2's lattice (a = 3.149 Å), and is 6.7 Å thick, with its lowest 50% of atoms held. In rev-vdW-DF2's tests of this slab with Cl, CO and an adatom, a finer k-mesh than the energies' moved an energy of adsorption by up to 0.03 eV (1.5%), a wider cell (where the site was the same) by 0.02 eV (0.8%), and more held layers by 0.02 eV (0.9%), where the percentages are of those energies' mean size. ", "method": "Plane-wave PAW DFT in our DFT code. rev-vdW-DF2 made the structures and vibrations, from starts that learned potentials proposed, and r²SCAN+rVV10, optB88-vdW and RPBE are single points on those structures. optB88-vdW is close kin to rev-vdW-DF2, so their agreement shows little. RPBE has no dispersion, so it binds large fragments too weakly, to the slab and to each other. A star marks what is adsorbed. Energies are electronic, with no zero-point energy unless they say so. PET-MAD ran with D3 dispersion. The slab is Mo100, with its lowest 50 atoms held, in a cell of 1.75 nm² by 27.5 Å, with a dipole correction. Its k-mesh is 2×2 shifted for structures and 3×3 for energies, which are extrapolated from a Gaussian smearing of 0.2 eV. Each energy had a search for lower electronic states. rev-vdW-DF2's also tested for a magnet, and the other methods have spin only where it found one. In a bond or a structure the slab's atoms are marked (s) and the layer's (l), and z is from the slab's highest atom under the layer alone. Atoms count as bonded within 1.22 times the sum of their covalent radii plus 0.1 Å, and hollows of different stacking aren't told apart. Wavenumbers are with the slab held still, so by the reduced mass the stretch of a bond to one of its atoms is too low, by up to about half where that atom is much the lighter. The layer is held still too, so the stretch of a heavy atom's bond to one of its light atoms can be several times too low. The layer's copies are spectators, and whatever the equation names is added to them. Every structure has that same count, which stay whole on the slab but are arranged anew, and its energy is taken against the layer alone, as its own search arranged it, which needn't be the lowest way. What is added can squeeze the spectators into the rest of a small cell, which can cost more than on a wide face at this coverage. Only a metal atom that is added, bare or in a complex, may bond to spectators, and not if one of its ligands is their like. Any other bond to one counts as another species, and so as another step. Whether such a layer would form, or last at a process's temperature, isn't tested here. Each reactant and product is at its lowest found, in a cell of its own with the whole layer. But Mo(CH2CHCH2)4* was sought by landing the free molecule, so a lower form may lie behind a barrier. A path may pass through such a form, and the values still count from the given one.", "the_layer_alone_in_rev-vdW-DF2": {"copies_by_their_bonds": {"O to 3 Mo": 16, "O to 4 Mo": 4}}, "search": "The learned potential PET-MAD began 18 scans and 40 guesses with the bonds half made, tried tops in 160 further arrangements of the spectators, and refined the lowest. A further search put DFT's top on the clean face among the spectators. DFT tried only the lowest few paths, and a lower one may exist. Moves between sites, of the spectators too, are taken to be faster than the step.", "known_errors": ["Against 15 barriers of small molecules on Ru, Rh, Ir and NiAl, derived from measurements (three are those of functionals that match molecular beams, one of them RPBE), the mean absolute error was 0.41 eV (46% of the mean size) in rev-vdW-DF2, 0.50 (55%) in r²SCAN+rVV10, 0.35 (39%) in optB88-vdW and 0.16 (18%) in RPBE. On average rev-vdW-DF2 put the 7 from the gas 0.56 eV (77%) too low, the 5 splittings on the surface 0.29 eV (31%) too low and the 3 recombinations 0.28 eV (22%) too high. In rev-vdW-DF2, 29 differences between them of over 0.2 eV (0.87 on average) were 58% off, and 86% had the right sign. So rev-vdW-DF2 missed our pass mark (0.2 eV and 25%, with differences under 50% off and 85% right in sign). RPBE met it. Trends between faces are barely tested. No measured case had a halogen, a precursor or a large ligand, or was on Mo or a silicide.", "In all 26 whole reactions that were checked against tabulated enthalpies (of metal halides, carbonyls and RuO₄), all four methods put the way from the gaseous precursor to the film too far uphill, by a mean 1.6 to 1.9 eV a molecule (47% to 57% of the mean size). Their spread doesn't show this error, and how it's shared among the steps is unknown.", "That check is of clean faces. Among spectators only two values were checked, water's binding among O on Ru and CO's barrier to burning among O on Rh (with 0.44 of a layer, against the measured 0.5), and the mean absolute error was 0.18 eV (20% of the mean size) in rev-vdW-DF2, 0.33 (37%) in r²SCAN+rVV10, 0.18 (21%) in optB88-vdW and 0.27 (30%) in RPBE. These are too few for a pass.", "A lower arrangement may exist. A fragment that is no step's reactant has seldom had such a start.", "Of 161 random states and tops on covered faces, a search twice as long from another seed found one lower by over 0.1 eV for 29 (18%), by 1.12 eV at most, and only a higher one for 25. It found one for 1 of the 2 that had none.", "In 14 random cases with no spin in the narrower cells, VASP's r²SCAN+rVV10 gave the saddles' heights over their two ends within 0.008 eV of this program's on average (1.0% of their mean size), and 0.04 eV at worst."], "outcome": "The top is a saddle that was converged on DFT's forces, with a negative curvature along its mode. DFT relaxations from its two sides gave the structures before and after it. Those could stop at 0.05 eV/Å, so either may be a shelf and no true minimum.", "top_above_the_reactants_eV": {"covered": {"rev-vdW-DF2": 1.45, "r²SCAN+rVV10": 1.43, "optB88-vdW": 1.61, "RPBE": 1.88, "range": "0.45 eV, 28% of their mean size (0.18 eV without RPBE)"}, "clean": {"rev-vdW-DF2": 0.53, "r²SCAN+rVV10": 0.66, "optB88-vdW": 0.61, "RPBE": 0.92}}, "top_above_the_free_molecule_eV": {"covered": {"rev-vdW-DF2": 0.4, "r²SCAN+rVV10": 0.08, "optB88-vdW": 0.39, "RPBE": 2.49, "range": "2.41 eV, 287% of their mean size (0.32 eV without RPBE)", "signs": "agree"}, "clean": {"rev-vdW-DF2": -1.88, "r²SCAN+rVV10": -2.29, "optB88-vdW": -1.55, "RPBE": 0.66}}, "rates": {"about": "By transition-state theory, at kT/h over the highest in free energy of the top and the two sides, with no tunnelling, diffusion or count of equivalent paths. Where two fragments meet, a constant is per site, and is to be multiplied by both coverages. The adsorbate's atoms vibrate harmonically on a rigid slab, with imaginary modes and those under 50 cm⁻¹ raised to that, which understates the entropy of what is loosely bound. They leave out the layer's own vibrations and the entropy of its arrangements. The products apart have no energy here, so no rise to them is counted.", "°C": [200, 300, 400], "forward": {"rev-vdW-DF2_zero_point_change_to_the_top_eV": -0.28, "rev-vdW-DF2_prefactor_over_the_top_at_300_°C_per_s": "7.5e+12", "log10_rate_constant_per_s": {"rev-vdW-DF2": [0.3, 2.5, 4.2], "r²SCAN+rVV10": [0.5, 2.8, 4.3], "optB88-vdW": [-1.4, 1.2, 3.0], "RPBE": [-4.3, -1.2, 1.0], "range": [4.8, 4.0, 3.3], "range_without_RPBE": [1.9, 1.6, 1.3]}}, "from_the_gas": {"about": "Of an ideal gas that is trapped at every collision, and then either leaves or takes this step, on 15 sites a nm². It assumes a free way to where the path begins, which may be a ready hole in the layer, so the real chance may be orders of magnitude lower.", "collisions_per_site_and_s_at_10_Pa": [5000.0, 4500.0, 4200.0], "log10_chance_per_collision_if_the_way_in_is_free": {"rev-vdW-DF2": [-6.4, -5.8, -5.4], "r²SCAN+rVV10": [-3.0, -3.0, -3.0], "optB88-vdW": [-6.2, -5.7, -5.3], "RPBE": [-28.6, -24.2, -21.0], "range": [25.6, 21.2, 18.0], "range_without_RPBE": [3.4, 2.8, 2.4]}}}, "in_rev-vdW-DF2": {"apart": {"Mo(CH2CHCH2)4*": "C to 1 Mo (×3)", "H*": "H to 3 Mo"}, "along_the_path": {"before": {"eV_against_the_top_on_the_structures_mesh": -0.95, "parting_C2–H3_Å": 1.11, "bonded": "C to 3 Mo; C to 1 Mo; C to 2 Mo"}, "top": {"eV_against_the_top_on_the_structures_mesh": 0.0, "parting_C2–H3_Å": 1.68, "bonded": "C to 3 Mo; H to 1 Mo; C to 1 Mo; C to 2 Mo"}, "after": {"eV_against_the_top_on_the_structures_mesh": -0.59, "parting_C2–H3_Å": 2.66, "bonded": "C to 3 Mo; H to 3 Mo; H to 1 Mo; C to 1 Mo; C to 2 Mo"}}, "at_the_top": {"bonds_to_the_slab_Å": {"C2–Mo(s)": [2.14, 2.26, 2.42], "H3–Mo(s)": [1.76], "C5–Mo(s)": [2.26], "C7–Mo(s)": [2.36, 2.65]}, "own_bonds_Å": {"Mo1–C5": 2.32, "C2–C5": 1.47, "C5–C7": 1.47, "Mo1–C10": 2.41, "Mo1–C13": 2.31, "C10–C13": 1.4, "Mo1–C15": 2.31, "C13–C15": 1.42, "Mo1–C18": 2.28, "Mo1–C21": 2.29, "C18–C21": 1.41, "Mo1–C23": 2.29, "C21–C23": 1.41, "Mo1–C26": 2.38, "Mo1–C29": 2.27, "C26–C29": 1.4, "Mo1–C31": 2.27, "C29–C31": 1.42}, "bader_charge_e": -0.47, "bader_charges_e": {"Mo1": 1.37, "C2": -0.51, "C5": -0.32, "C7": -0.34, "C10": -0.16, "C13": -0.11, "C15": -0.17, "C18": -0.18, "C21": -0.08, "C23": -0.19, "C26": -0.16, "C29": -0.09, "C31": -0.17}, "work_function_eV": {"the_layer_alone": 6.07, "with_it": 4.64}, "wavenumbers_cm-1": "1000i 26 36 46 71 84 117 144 155 189 199 216 242 251 260 271 287 295 312 325 351 355 373 379 385 403 431 489 520 536 540 566 575 693 698 711 747 753 759 767 780 789 883 891 897 902 909 913 918 922 928 951 956 962 977 999 1009 1012 1017 1051 1113 1155 1191 1202 1212 1216 1230 1241 1266 1356 1378 1390 1400 1448 1457 1469 1488 1498 1509 1738 2882 2895 2909 2992 3009 3022 3024 3040 3041 3045 3055 3065 3075 3091 3098 3117 3119 3126 3141", "to_the_nearest_spectators_Å": ["H14–O(l) 2.24", "H4–O(l) 2.34", "C2–O(l) 2.73"], "structure_Å": "Mo1 0.00 0.00 4.53; C2 0.24 1.54 1.52; H3 -1.38 2.01 1.58; H4 0.96 2.19 2.05; C5 0.07 0.26 2.22; H6 0.99 -0.32 2.43; C7 -1.20 -0.44 1.99; H8 -1.30 -1.47 2.37; H9 -2.10 0.15 2.20; C10 1.77 -1.58 4.13; H11 2.40 -1.54 5.02; H12 2.33 -1.57 3.19; C13 0.52 -2.21 4.15; H14 0.12 -2.61 3.21; C15 -0.33 -2.16 5.28; H16 -1.33 -2.58 5.19; H17 0.09 -2.20 6.29; C18 -1.95 0.06 5.72; H19 -2.63 -0.35 4.96; H20 -2.03 -0.41 6.70; C21 -1.48 1.38 5.60; H22 -1.10 1.90 6.48; C23 -1.27 1.89 4.29; H24 -2.02 1.69 3.53; H25 -0.76 2.85 4.17; C26 1.94 1.38 4.45; H27 2.76 0.71 4.18; H28 1.89 2.31 3.87; C29 1.35 1.38 5.72; H30 0.86 2.29 6.05; C31 1.17 0.17 6.46; H32 0.55 0.23 7.36; H33 1.98 -0.56 6.54; Mo(s) -0.88 2.50 -0.03; Mo(s) 0.03 -0.11 0.00; Mo(s) 1.90 2.33 -0.05; Mo(s) -2.72 0.18 -0.08; O(l) -0.52 -3.22 1.16; O(l) 2.27 3.93 1.18; O(l) -0.47 4.16 1.14"}}, "notes": ["Mo(CH2CHCH2)4* is bound differently on the clean face (C to 3 Mo (×3); C to 1 Mo (×2); H to 1 Mo (×3); C to 2 Mo), so the two faces' values are of unlike states.", "In RPBE the reactant lies above the free molecule at this structure, so barriers and rates from that state mean little there."], "run_times": ["a search for a fragment's layers with the learned potential PET-MAD (137 atoms): 3,365 s on 16 vCPUs (AMD EPYC).", "anneals by molecular dynamics, and relaxations with a learned potential, and not DFT (120 atoms): 127 s on one shared H100.", "relaxations with a learned potential, and not DFT (120 atoms): 2 s on one shared H100.", "rev-vdW-DF2 relaxation of a slab in our DFT code, 5 runs (120 atoms): 97 to 181 s each on 16 vCPUs (AMD EPYC, Intel Xeon).", "rev-vdW-DF2 single point on a slab in our DFT code, with a search for lower electronic states, 2 runs (120 atoms): 64 to 420 s each on 16 vCPUs (AMD EPYC).", "a search for a fragment's poses with the learned potential PET-MAD (133 atoms): 1,931 s on 16 vCPUs (AMD EPYC).", "a search for a step's saddles with the learned potential PET-MAD, 3 runs (133 to 153 atoms): 1,667 to 3,829 s each on 16 vCPUs (AMD EPYC, Intel Xeon).", "a search for a fragment's poses among spectators with the learned potential PET-MAD (153 atoms): 899 s on 16 vCPUs (Intel Xeon).", "rev-vdW-DF2 search for a saddle and its ends in our DFT code, with the learned potential PET-MAD choosing the steps, 3 runs (153 atoms): 1,336 to 4,348 s each on 16 vCPUs (AMD EPYC, Intel Xeon).", "a run of our DFT code that needed more memory, 2 runs (120 to 153 atoms): 266 to 290 s each on 16 vCPUs (AMD EPYC).", "rev-vdW-DF2 single point on a slab in our DFT code, with a search for lower electronic states, 2 runs (120 to 153 atoms): 310 to 590 s each on 32 vCPUs (AMD EPYC, Intel Xeon).", "r²SCAN+rVV10 single point on a slab in our DFT code, with a search for lower electronic states, 2 runs (120 to 153 atoms): 423 to 477 s each on 16 vCPUs (AMD EPYC).", "optB88-vdW single point on a slab in our DFT code, with a search for lower electronic states, 2 runs (120 to 153 atoms): 142 to 235 s each on 16 vCPUs (AMD EPYC).", "RPBE single point on a slab in our DFT code, with a search for lower electronic states, 2 runs (120 to 153 atoms): 119 to 158 s each on 16 vCPUs (AMD EPYC).", "rev-vdW-DF2 force constants of an adsorbate by finite differences in our DFT code, 6 runs (153 atoms): 1,625 to 4,057 s each on 16 vCPUs (AMD EPYC, Intel Xeon)."]}